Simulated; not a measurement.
{"formula": "KNaZnP2O7", "space_group": "P2_1/c", "property": "Bader charges", "method": {"name": "r²SCAN, with Bader's analysis of the density", "program": "our DFT code", "known_error": "In our tests on over 100 crystals, our DFT code's and VASP's mean charges of an element differed by 0.01 e in the median, and by about 0.3 e at most, in perchlorates, where our DFT code's match a calculation with all the electrons."}, "notes": ["Sites are numbered by element in the order of the structure's list, and are given only where an element's atoms differ by 0.05 e or more.", "A Bader charge is not an oxidation state: in a salt it's usually smaller, and in an alloy it also counts how the atoms share the space.", "Our own script averages the atoms' charges, and gives any maximum of the density on a bond between two like atoms of a non-metal or metalloid to those atoms.", "The remaining notes are on the crystal's structure and ground state.", "The gap in r²SCAN is typically 20 to 30% too narrow, by our tests."], "structure": {"cell": {"a": 7.431, "b": 7.278, "c": 14.47, "beta": 120.21}, "sites": [["K", "4e", 0.0056, 0.206, 0.1018], ["Na", "4e", 0.486, 0.5247, 0.6125], ["Zn", "4e", 0.4489, 0.0198, 0.6205], ["P", "4e", 0.2254, 0.2137, 0.3993], ["P", "4e", 0.2286, 0.7179, 0.2046], ["O", "4e", 0.0089, 0.7052, 0.2028], ["O", "4e", 0.2122, 0.642, 0.6246], ["O", "4e", 0.2398, 0.0541, 0.4714], ["O", "4e", 0.2636, 0.0986, 0.9487], ["O", "4e", 0.2745, 0.5213, 0.1839], ["O", "4e", 0.3585, 0.1817, 0.3471], ["O", "4e", 0.3815, 0.7366, 0.822]], "relaxed_in": "r²SCAN", "starting_structure": "a calculated one from the Materials Project"}, "values": {"mean_charges_e": {"K": 0.91, "Na": 0.89, "Zn": 1.4, "P": 3.86, "O": -1.56}, "charges_of_unlike_sites_e": {"O1": -1.61, "O2": -1.58, "O3": -1.53, "O4": -1.59, "O5": -1.53, "O6": -1.54, "O7": -1.54}, "mean_basin_volumes_Å3": {"K": 21.5, "Na": 8.3, "Zn": 10.8, "P": 2.9, "O": 17.5}}, "ground_state": {"method": "r²SCAN", "program": "our DFT code", "energy_above_hull_meV_per_atom": 0, "magnetic_order": "none"}, "run_times": {"this_property": ["Our DFT code, r²SCAN single point with Bader charges (48 atoms, 60 k-points): 37 s on 16 vCPUs (AMD EPYC)."]}}